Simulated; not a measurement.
{"material": "amorphous La₅₈Al₄₂ oxide", "nominal_atomic_percent": {"Al": 16.8, "La": 23.2, "O": 60.0}, "how_its_cells_were_made": "The learned potential PET-MAD-S 1.6 cooled 6 melts of about 100 atoms (starting temperature 3500 to 4300 K) at 78 to 95 K/ps, with its pressure corrected to DFT's, to 45% of their starting temperature, and then to 300 K in a few ps. VASP, in r²SCAN+rVV10 without spin, then relaxed each glass's atoms and volume at 0 K. Springs kept the hot anions from pairing. So fast a quench leaves more disorder than a real glass has, and the composition may really crystallise or unmix.", "cell": "Number 3 of 6. One cell's values scatter about the glass's.", "atoms_in_the_cell": {"Al": 17, "La": 23, "O": 60}, "structure": {"method": "A learned potential's quench, last relaxed in r²SCAN+rVV10 by our DFT code.", "cubic_cell_side_angstrom": 11.403, "positions_angstrom": {"Al": [[5.87, 10.32, 0.1], [1.14, 1.55, 7.18], [1.98, 6.47, 8.85], [5.52, 6.58, 3.16], [6.9, 4.75, 9.85], [1.84, 9.43, 7.35], [6.37, 1.12, 6.65], [1.91, 4.42, 6.66], [11.24, 1.08, 2.51], [6.53, 7.54, 0.31], [4.96, 9.72, 6.56], [9.41, 3.93, 11.4], [8.12, 6.5, 7.74], [4.57, 8.79, 2.12], [1.08, 6.92, 2.5], [1.71, 3.23, 9.27], [8.34, 2.44, 2.41]], "La": [[7.05, 1.61, 10.62], [8.95, 10.17, 1.39], [11.19, 3.45, 4.58], [9.39, 2.67, 7.72], [9.97, 11.03, 5.35], [4.1, 5.05, 0.31], [3.79, 3.08, 4.18], [7.14, 4.5, 5.08], [1.49, 9.01, 11.29], [3.36, 6.97, 5.42], [7.94, 10.25, 8.48], [2.11, 10.08, 4.08], [9.36, 6.42, 2.29], [3.58, 0.01, 9.1], [7.53, 8.42, 4.88], [6.28, 0.41, 3.46], [3.1, 1.22, 1.2], [4.76, 3.52, 8.0], [5.19, 7.65, 8.82], [0.79, 4.23, 1.03], [10.0, 7.36, 10.17], [11.09, 0.57, 10.32], [10.87, 7.28, 5.98]], "O": [[10.94, 1.56, 6.32], [7.64, 7.82, 8.84], [8.35, 3.79, 10.02], [10.65, 2.72, 11.36], [5.88, 9.96, 1.83], [5.92, 1.38, 8.34], [1.62, 11.32, 7.6], [8.1, 0.98, 6.57], [0.5, 9.4, 6.11], [1.72, 7.73, 3.93], [8.24, 10.48, 3.67], [10.22, 5.45, 0.15], [8.52, 3.91, 1.51], [9.85, 1.94, 3.18], [10.55, 9.62, 10.39], [3.04, 9.52, 1.8], [4.72, 5.31, 3.99], [1.12, 2.31, 2.45], [10.85, 0.05, 1.18], [5.42, 8.02, 6.43], [6.39, 6.09, 10.78], [7.73, 1.07, 1.47], [8.03, 6.51, 6.03], [1.93, 7.43, 7.34], [5.58, 2.56, 5.92], [8.16, 7.91, 0.77], [7.04, 2.65, 3.58], [3.6, 6.08, 9.51], [5.23, 7.14, 1.51], [3.87, 3.31, 1.88], [0.9, 7.1, 10.04], [4.94, 0.36, 11.18], [3.26, 9.63, 6.17], [2.34, 3.43, 10.86], [5.43, 9.99, 8.24], [8.95, 0.94, 9.27], [2.28, 6.15, 1.42], [1.8, 2.77, 5.96], [7.2, 6.35, 3.42], [2.85, 2.25, 8.34], [0.05, 5.45, 2.95], [9.25, 3.9, 5.67], [9.67, 7.86, 4.07], [8.9, 9.36, 6.6], [0.32, 2.33, 8.65], [0.88, 5.32, 5.62], [9.83, 6.32, 8.08], [7.46, 10.6, 10.88], [1.97, 0.06, 10.88], [5.62, 3.61, 10.23], [6.87, 5.18, 8.13], [0.32, 11.35, 3.76], [1.56, 4.75, 8.36], [5.45, 8.72, 10.92], [2.63, 9.29, 9.02], [3.59, 4.8, 6.41], [11.39, 7.92, 1.5], [5.83, 11.02, 5.76], [4.87, 8.16, 3.75], [3.87, 0.79, 3.42]]}}, "density": {"method": "The volume that VASP's r²SCAN+rVV10 gave after the learned potential's quench.", "known_error": "It was 4% from the measured density (root mean square) in 45 oxide glasses and dense films.", "g_per_cm3": 5.17}, "thermal_conductivity": {"method": "Calculated by the harmonic theory of Allen and Feldman, in r²SCAN+rVV10 without spin, by our plane-wave PAW DFT code. That relaxed the cell's atoms again at its volume, to 0.003 eV/Å, and found its force constants by perturbation theory, at 500 eV and Γ. They were interpolated to 4×4×4 wavevectors, with the long-ranged forces of the Born charges. A mode's diffusivity sums its couplings to the others by the heat flux, and we gave that sum's delta function a Gaussian's standard deviation of 1 meV, which is four spacings of the lower half of the modes. The modes have Bose–Einstein statistics, and the structure is frozen at every temperature. Anharmonicity, the long free paths of sound waves, any electrons' heat and a film's interfaces are left out.", "known_error": "It usually reads low, and it failed its check on films. For about 55 bulk oxide glasses at room temperature, it gave a median 0.8 of the measured value, and 0.65 to 1.1 for eight in ten. About a quarter of those were measured as diffusivities, which we multiplied by our own heat capacities. For 19 oxide and nitride films the median was 0.8 too, but that range was 0.5 to 1.6, and it predicted the changes between one laboratory's films no better than assuming none. In–Zn and In–Ga–Zn oxides read 0.45 to 0.75, and no oxide of Hf or Zr could be checked. Other temperatures are nearly unchecked, and the cold values can be much lower still, as Si₃N₄'s was at 100 K.", "at_300_k_w_per_m_k": 0.737, "along_x_y_and_z_at_300_k_w_per_m_k": [0.678, 0.789, 0.743], "by_temperature_w_per_m_k": {"100 K": 0.394, "150 K": 0.533, "200 K": 0.628, "250 K": 0.692, "300 K": 0.737, "400 K": 0.792, "500 K": 0.822, "600 K": 0.84}}, "dielectric_response": {"method": "Perturbation theory in r²SCAN+rVV10 by our DFT code, on a shifted 2×2×2 mesh, with the ions' part from the harmonic modes at Γ. One soft mode can dominate that part in a cell.", "known_error": "These weren't themselves checked against measurements. In 356 oxide cells both constants were a median 2% above those of a method in VASP, whose static constant erred by about 25% against measured oxides. That one was 1.6 to 1.8 times too high for five of nine films with much La or Zr, and only 0.4 to 0.6 of the four highest measured constants, those of Nb₂O₅, SrTa₂O₆, LaLuO₃ and a bismuth borate.", "electronic_dielectric_constant": 3.66, "static_dielectric_constant": 18.9, "mean_born_charges_e": {"Al": 2.64, "La": 4.0, "O": -2.28}}, "run_times": ["r²SCAN+rVV10 relaxation, perturbation theory with a field and Allen–Feldman sums in our DFT code (100 atoms): 534 s on 16 vCPUs (AMD EPYC)."]}